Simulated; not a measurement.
{"formula": "TaTe4I", "space_group": "P-1", "property": "point defect", "of": {"defect": "Se on I's site"}, "method": {"name": "r²SCAN+rVV10 supercell at one k-point, searched from several starting structures in PBEsol, corrected for its size, and set against HSE06's band edges", "program": "VASP 6.6.1, with our DFT code for the band edges and the permittivity, and pydefect 0.10.1 for the correction", "known_error": "Twenty-four acceptors' levels were 0.26 eV from measured ones on average, and mostly too deep, and localised holes were up to 0.8 eV too deep; formation energies were 0.5 eV off for Schottky and Frenkel pairs, nearly all in halides, and a like calculation of neutral oxygen vacancies was 0.8 eV off."}, "caution": "Some of these results are doubtful; see the notes after them.", "structure": {"cell": {"a": 6.729, "b": 7.918, "c": 8.568, "alpha": 112.53, "beta": 102.53, "gamma": 101.03}, "sites": [["Ta", "2i", 0.2495, 0.0013, 0.4989], ["Te", "2i", 0.0315, 0.8773, 0.7069], ["Te", "2i", 0.1198, 0.3288, 0.6704], ["Te", "2i", 0.3836, 0.8568, 0.1916], ["Te", "2i", 0.4614, 0.7483, 0.5751], ["I", "2i", 0.2489, 0.4004, 0.0728]], "relaxed_in": "r²SCAN+rVV10", "starting_structure": "a calculated one from the Materials Project"}, "values": {"host_band_gap_eV": 0.68, "stable_charges": [1, 0, -1], "transition_levels": [{"charges": "+1/0", "above_valence_band_eV": 0.07, "below_conduction_band_eV": 0.61}, {"charges": "0/-1", "above_valence_band_eV": 0.21, "below_conduction_band_eV": 0.47}], "formation_energy_with_fermi_level_at_valence_band_top_eV": {"+1": 1.27, "0": 1.34, "-1": 1.55}, "formation_energy_with_fermi_level_in_mid_gap_eV": 1.22, "growth_for_these_energies": {"chemical_potentials_from_elements_at_0_K_eV": {"Se": -0.66, "I": -0.42}, "in_equilibrium_with": ["elemental Te", "solid TaTe₄ from the Materials Project", "solid TaSe₂ from the Materials Project"]}, "unpaired_electrons": {"+1": 0, "0": 1, "-1": 0}}, "ground_state": {"method": "r²SCAN+rVV10", "program": "our DFT code", "energy_above_hull_meV_per_atom": 0, "magnetic_order": "none"}, "notes_on_the_results": {"notes": ["Charges from +1 to −1 were calculated, in a supercell of 48 atoms whose images lie 11.3 Å apart. There, at one mean-value k-point, away from Γ, VASP relaxed ten defect structures with PBEsol, and then, with r²SCAN+rVV10, the best at each charge that the defect held. A relaxation stops, often at its first step in the second functional, once it is predicted to gain under 4 meV more in the first or 8 meV in the second, and that gain is counted. One that runs out of steps may have up to 50 meV left. The size correction (after Kumagai and Oba) uses a static permittivity of 10 to 39 by axis, from our DFT code's perturbation theory with r²SCAN. That functional gives this crystal a direct gap of only 0.50 eV, so the permittivity is a rough one, from a coarse k-mesh that avoids the points of high symmetry.", "Aligned by the mean electrostatic potential, HSE06's valence-band top lies 0.21 eV below r²SCAN+rVV10's, and its conduction-band bottom 0.03 eV above r²SCAN+rVV10's, whose gap is 0.44 eV with the supercell's settings. These values leave out spin–orbit coupling, which narrows the ground state's gap by 0.08 eV. Unless it is said below, a deep level stays put while those edges move, so its depth changes by that edge's shift.", "At the level (0/−1) the hole is localised on a single Te (one with 2 Ta and 1 Te neighbours). Its energy is taken from the orbital that it empties, in the distorted cell with that orbital filled, since r²SCAN would spread it out, and moves with the valence-band top from r²SCAN to HSE06. In our tests holes that spread this far over their neighbours came out 0.2 to 0.3 eV too deep in a cell of the usual size. So this acceptor may really be shallow.", "At a charge of −1, it has 2 Te at 2.70 Å, where I had 2 Te at 3.16 to 3.23 Å, and lies 0.3 Å off the site. At a charge of +1, it has 1 I at 2.55 Å and 2 Te at 2.97 Å, where I had 2 Te at 3.16 to 3.23 Å, and lies 1.1 Å off the site. At a charge of 0 the defect has the localised hole. 37% of its orbital is on one Te, with 6% on one I nearby. The Te's 2 bonds to Ta, of 2.85 Å, shorten by 0.02 Å, and its bond to Te, of 3.06 Å, lengthens by 0.23 Å. The Te moves 0.30 Å relative to those neighbours.", "By these energies the crystal can't form from I₂ at 1000 K and 1 bar (−1.06 eV for I), so the growth that needs the least of that gas is taken, whether or not it is the best.", "The following capture's numbers are only for information, and aren't settled, since the carrier is loosely trapped, and in GaN such a one's emission came out 0.8 eV too low. At a charge of 0 the defect can capture an electron from the conduction-band bottom, which frees 0.47 eV. The atoms then move, by 4.2 amu^½ Å in mass-weighted distance, and give 0.20 eV to phonons, so the emission peaks at 0.26 eV. Of that relaxation, 0.06 eV is the correction for the cell's size, mostly for the ions' polarisation beyond it. The motion and its forces are only those within the cell. By the forces that set off that motion, the phonons' mean energy is 12 meV, and so the Huang–Rhys factor is 17. That makes the band 0.12 eV wide at half its height in the cold, and 0.24 eV at 300 K. The two states' parabolas cross 0.09 eV up, which is the classical barrier to capture without light. Any error in HSE06's gap passes into these energies.", "The level (+1/0) lies so near the valence-band top that the charge +1 may not be stable. The charge 0 is stable by only 0.07 eV, which is within this method's error, so it may not be stable at all. Only the nearest neighbours are listed, so longer bonds may be left out.", "The remaining notes are on the crystal's structure and ground state.", "In r²SCAN+rVV10, a gap as narrow as this crystal's is often half the real one, or less."]}, "run_times": {"this_property": ["Our DFT code, r²SCAN single point (12 atoms, 36 k-points): 15 s on 4 vCPUs (AMD EPYC).", "Our DFT code, r²SCAN single point (12 atoms, 120 k-points): 14 s on 16 vCPUs (AMD EPYC).", "Our DFT code, r²SCAN single point with band energies, 3 runs (12 atoms, 72 k-points): from 12 s (bands at 30 k-points) to 35 s (bands at 204 k-points) on 16 vCPUs (AMD EPYC), summing to 64 s.", "Our DFT code, HSE06 single point with band energies (12 atoms, 48 k-points, bands at 5 k-points): 3.3 min on 32 vCPUs (AMD EPYC).", "Our DFT code, HSE06 single point (12 atoms, 48 k-points): 2.1 min on 32 vCPUs (AMD EPYC).", "Our DFT code, r²SCAN single point with band energies (12 atoms, 60 k-points, bands at 4 k-points): 28 s on 4 vCPUs (AMD EPYC).", "Our DFT code, r²SCAN DFPT permittivity and Born charges with their ground state (12 atoms, 36 k-points): 7.5 min on 16 vCPUs (AMD EPYC).", "Our DFT code, r²SCAN DFPT Γ-point phonons with their ground state (12 atoms, 36 k-points): 67 s on 16 vCPUs (AMD EPYC).", "pydefect, finite-size charge corrections, 16 runs: 2 to 4 s each on 4 vCPUs, summing to 56 s.", "Its runs, timed or not, include those on the perfect crystal, and any on an element, but not those behind its hull of competing phases."]}}